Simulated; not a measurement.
{"formula": "CuGaF6", "space_group": "R-3", "property": "refractive index and optical absorption", "method": {"name": "r²SCAN by independent particles, moved to HSE06's gap, without excitons, local fields, phonons or spin–orbit coupling", "program": "dft", "known_error": "We have no test on magnets, and in our tests on 54 other crystals with direct gaps over 1.2 eV, it missed the refractive index measured below the gap by 3% on average."}, "notes": ["In a magnet one shift for all transitions is crude, and those within an ion's own shell, which colour many such crystals, are missing.", "The onsets share the error of HSE06's gap. In our tests on 44 magnetic insulators of 3d metals, HSE06 missed the measured gap, mostly an edge of absorption, by 0.7 eV on average, and was usually too wide.", "The remaining notes are on the crystal's structure and ground state.", "r²SCAN can choose the wrong magnetic order, or give one to a crystal that really has none."], "caution": "The crystal's structure or ground state is in some doubt; see the notes after the results.", "structure": {"cell": {"a": 4.853, "c": 13.079}, "sites": [["Cu", "3a", 0, 0, 0], ["Ga", "3b", 0, 0, 0.5], ["F", "18f", 0.0009, 0.3669, 0.7501]], "relaxed_in": "r²SCAN", "starting_structure": "a calculated one, made by putting other elements into a structure from the Materials Project or the Crystallography Open Database and relaxing it with the learned potential PET-OMat"}, "values": {"refractive_index_at_long_wavelengths": 1.69, "electronic_permittivity": 2.85, "refractive_index_at_589_nm": 1.74, "refractive_index_at_589_nm_by_polarisation": {"across c": 1.73, "along c": 1.76}, "birefringence_at_long_wavelengths": 0.022, "birefringence_at_589_nm": 0.028, "abbe_number": 16, "onset_of_direct_absorption_at_1_per_μm_eV": 3.95, "onset_above_band_gap_eV": 0.05, "onset_of_direct_absorption_at_10_per_μm_eV": 4.07, "direct_absorption_at_589_nm_per_μm": 0, "efficiency_of_an_ideal_solar_cell_0.5_μm_thick_by_direct_absorption_percent": 0.1}, "ground_state": {"method": "r²SCAN", "program": "dft", "energy_above_hull_meV_per_atom": 21, "magnetic_order": "antiferromagnetic"}, "notes_on_the_results": {"notes": ["Every transition is moved up by 1.85 eV, which makes the least direct gap 3.91 eV, as in HSE06. That is also its band gap, to within 0.02 eV.", "The transition across r²SCAN's least direct gap is forbidden or nearly so: its Kane energy 2|p|²/m is under 0.01 eV. No transition at that point up to 3.0 eV higher has a mean Kane energy of 1 eV.", "Up to 11 eV, the mean ε₂, smoothed, has peaks of 5.6 at 4.8 eV and 2.7 at 6.7 eV.", "The remaining notes are on the crystal's structure and ground state.", "Without a U, the gap in r²SCAN of a compound with moments on an open d shell can be several times too narrow."]}, "run_times": {"this_property": ["HSE06 single point with band energies (16 atoms, 49 k-points, bands at 3 k-points, spin-polarised): 49 s on 16 vCPUs (AMD EPYC).", "r²SCAN single point with independent-particle optics, 2 runs (16 atoms, 256 k-points, spin-polarised): 10 s (1 k-point for the optics, 22 empty bands) and 4.2 min (42 empty bands) on 16 vCPUs (AMD EPYC).", "Together these used 84 vCPU-minutes."]}}